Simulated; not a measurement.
{"formula": "SrAg2In2", "space_group": "I4/mmm", "property": "plasma frequency and Fermi velocity", "method": {"name": "r²SCAN", "program": "The DFT code and BoltzTraP2 26.3.1", "known_error": "In our tests on 28 metals, its plasma frequencies missed the measured ones by 13% in the median and were mostly too high, most of all in the magnets Fe and FeSn, at 1.7 and 2.6 times the measured."}, "notes": ["BoltzTraP2 interpolated the bands from 387 irreducible k-points. The sums over the Fermi surface are at 300 K, without spin–orbit coupling. The plasma frequency is Drude's, unscreened. All electrons are taken to have one mean free path λ, which isn't calculated. Correlations that make electrons heavier are left out."], "caution": "The crystal's structure or ground state is in some doubt; see the notes after the results.", "structure": {"cell": {"a": 4.584, "c": 12.1}, "sites": [["Sr", "2a", 0, 0, 0], ["Ag", "4e", 0, 0, 0.3875], ["In", "4d", 0, 0.5, 0.25]], "relaxed_in": "r²SCAN", "starting_structure": "a calculated one from the Open Quantum Materials Database"}, "values": {"plasma_frequency_eV": 6.03, "rms_fermi_velocity_1e5_m_per_s": 8.71, "resistivity_times_mean_free_path_1e-16_ohm_m2": 12.3, "lowest_plasma_frequency_eV": 4.9, "highest_plasma_frequency_eV": 6.52, "resistivity_times_mean_free_path_along_best_axis_1e-16_ohm_m2": 10.6, "resistivity_times_mean_free_path_along_worst_axis_1e-16_ohm_m2": 18.2}, "ground_state": {"method": "r²SCAN", "program": "dft", "energy_above_hull_meV_per_atom": 51, "magnetic_order": "none"}, "notes_on_the_results": {"notes": ["The plasma frequency is 6.52 eV in the ab plane and 4.90 along c, with a root mean square of 6.03. On their own k-mesh, these sums have 0.47 states per eV and atom at the Fermi level.", "The resistivity times λ is 10.6 × 10⁻¹⁶ Ω m² in the ab plane and 18.2 along c, with a harmonic mean of 12.3.", "The remaining notes are on the crystal's structure and ground state.", "Another structure of this formula, one built by analogy with a form of SrAu₂In₂, in space group Pnma, lies 26 meV per atom below the crystal."]}, "run_times": {"this_property": ["r²SCAN single point with band energies, 4 runs (5 atoms, 400 k-points): from 20 s (bands at 320 k-points) to 41 s (bands at 153 k-points) on 4 vCPUs, summing to 1.9 min.", "r²SCAN single point with band energies (5 atoms, 400 k-points, bands at 387 k-points): 8 s on 16 vCPUs (AMD EPYC).", "BoltzTraP2, band interpolation and Boltzmann transport, 3 runs (5 atoms, 5 bands): from 9 s (65 irreducible k-points) to 9 s (387 irreducible k-points) on 4 vCPUs (AMD EPYC), summing to 27 s.", "Together these used 11 vCPU-minutes."]}}